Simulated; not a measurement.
{"series": "Core levels after adsorption of the hydrides of group 16 on bare C54-TiSi₂(001)", "what_changes": "the element", "about": "These values are gathered from the members' own records, and the series may have further members that aren't given here. A pair of members is compared in the methods that have both. The methods disagree on it if two put it in opposite orders, each by more than any stated margin, and it's otherwise too close to tell if one is within that margin. Signs are counted likewise. A percentage is null where the mean size is within the margin. Agreement between methods doesn't show that they're right.", "quantities": [{"quantity": "shift of the named atom's line from the free molecule's, in eV", "methods_and_checks": ["Plane-wave PAW DFT in VASP 6.6.1, as the difference of total energies with and without a core hole, corrected on a surface for the hole's periodic images. Each functional takes the same structure, which r²SCAN+rVV10 in our DFT code relaxed, mostly from a learned potential's proposal. Each element's binding energies are tied to one measured line, so the functionals' agreement on their size shows little, and it's their changes between members that test them. The runs have a frozen core, and on our test molecules r²SCAN's 2p shifts of Al, Si, P and S were on average 6 to 7% larger than all-electron PySCF's, by up to 0.6 eV, and some metals' were off by as large a share or more. A small shift whose initial- and final-state parts nearly cancel can be off by a larger one. A member with unlike atoms of an element gives the sort that its note names. Unless the quantity names an element, that atom can be of another element from one member to the next, as the one that binds comes first. Outside metals each face has its own zero, its vacuum level, so a change of binding energy between faces includes that of their potentials, and spectra wouldn't show it as it stands. Members can differ in their site and coverage, and their own records have the known errors."], "members": [{"member": "H2O", "note": "1s of O in H2O, bonded to 2 H, and to Ti of the surface; counted from free H2O's O bonded to 2 H; its sort is unchecked against measurements", "r²SCAN": -1.79, "RPBE": -2.09, "PBEsol": -1.9}, {"member": "H2S", "note": "2p3/2 of S in H2S, bonded to 2 H, and to Ti of the surface; counted from free H2S's S bonded to 2 H; its sort is unchecked against measurements", "r²SCAN": -2.1, "RPBE": -2.31, "PBEsol": -2.13}, {"member": "H2Se", "note": "3d5/2 of Se in H2Se, bonded to 2 H, and to Ti of the surface; counted from free H2Se's Se bonded to 2 H; its sort is unchecked against measurements", "r²SCAN": -2.16, "RPBE": -2.34, "PBEsol": -2.17}], "agreement": {"margin": 0.1, "all methods": {"on_each_member's_sign": {"agree": 3, "disagree": 0}, "on_each_pair's_order": {"agree": 2, "disagree": 0, "too_close_to_tell": 1}}, "RPBE against r²SCAN": {"on_each_member's_sign": {"agree": 3, "disagree": 0}, "on_each_pair's_order": {"agree": 2, "disagree": 0, "too_close_to_tell": 1}, "mean_difference": -0.23, "mean_absolute_difference_as_percent_of_the_mean_size": 11.4, "mean_absolute_difference_in_changes_between_members_as_percent_of_their_mean_size": 32.4}, "PBEsol against r²SCAN": {"on_each_member's_sign": {"agree": 3, "disagree": 0}, "on_each_pair's_order": {"agree": 2, "disagree": 0, "too_close_to_tell": 1}, "mean_difference": -0.05, "mean_absolute_difference_as_percent_of_the_mean_size": 2.5, "mean_absolute_difference_in_changes_between_members_as_percent_of_their_mean_size": 27.0}}}, {"quantity": "shift from the substrate's own line, of a surface atom that the species has changed, in eV", "methods_and_checks": ["Plane-wave PAW DFT in VASP 6.6.1, as the difference of total energies with and without a core hole, corrected on a surface for the hole's periodic images. Each functional takes the same structure, which r²SCAN+rVV10 in our DFT code relaxed, mostly from a learned potential's proposal. Each element's binding energies are tied to one measured line, so the functionals' agreement on their size shows little, and it's their changes between members that test them. The runs have a frozen core, and on our test molecules r²SCAN's 2p shifts of Al, Si, P and S were on average 6 to 7% larger than all-electron PySCF's, by up to 0.6 eV, and some metals' were off by as large a share or more. A small shift whose initial- and final-state parts nearly cancel can be off by a larger one. A member with unlike atoms of an element gives the sort that its note names. Unless the quantity names an element, that atom can be of another element from one member to the next, as the one that binds comes first. Outside metals each face has its own zero, its vacuum level, so a change of binding energy between faces includes that of their potentials, and spectra wouldn't show it as it stands. Members can differ in their site and coverage, and their own records have the known errors."], "members": [{"member": "H2O", "note": "2p3/2 of surface Ti bonded to 8 Si, and to O of the species; its sort is unchecked against measurements", "r²SCAN": 0.65, "RPBE": 0.6, "PBEsol": 0.61}, {"member": "H2S", "note": "2p3/2 of surface Ti bonded to 8 Si, and to S of the species; its sort is unchecked against measurements", "r²SCAN": 0.5, "RPBE": 0.46, "PBEsol": 0.46}, {"member": "H2Se", "note": "2p3/2 of surface Ti bonded to 8 Si, and to Se of the species; its sort is unchecked against measurements", "r²SCAN": 0.48, "RPBE": 0.43, "PBEsol": 0.44}], "agreement": {"margin": 0.1, "all methods": {"on_each_member's_sign": {"agree": 3, "disagree": 0}, "on_each_pair's_order": {"agree": 2, "disagree": 0, "too_close_to_tell": 1}}, "RPBE against r²SCAN": {"on_each_member's_sign": {"agree": 3, "disagree": 0}, "on_each_pair's_order": {"agree": 2, "disagree": 0, "too_close_to_tell": 1}, "mean_difference": -0.0467, "mean_absolute_difference_as_percent_of_the_mean_size": 8.6, "mean_absolute_difference_in_changes_between_members_as_percent_of_their_mean_size": 5.9}, "PBEsol against r²SCAN": {"on_each_member's_sign": {"agree": 3, "disagree": 0}, "on_each_pair's_order": {"agree": 2, "disagree": 0, "too_close_to_tell": 1}, "mean_difference": -0.04, "mean_absolute_difference_as_percent_of_the_mean_size": 7.4, "mean_absolute_difference_in_changes_between_members_as_percent_of_their_mean_size": 0.0}}}]}